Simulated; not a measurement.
{"formula": "PbWO4", "space_group": "P2_1/c", "property": "elastic stiffness", "method": {"name": "r²SCAN, from the stresses under strains of about 1% with the atoms relaxed, at 0 K", "program": "dft", "known_error": "In our tests of r²SCAN on semiconductors and insulators without moments, the bulk modulus was typically 6% from the measured one (167 crystals), and the shear modulus 4%, mostly too high (57)."}, "notes": ["The constants are the independent ones, in Voigt's notation, with x along a and y in the plane of a and b.", "The first three moduli are a polycrystal's, as Hill's means of Reuss's and Voigt's bounds, and they give the sound speeds and the Debye temperature. The hydrostatic bulk modulus is a single crystal's, in the limit of zero pressure. The minimum conductivity is Cahill's estimate of what vibrations alone would carry in the same solid fully disordered, at high temperature, and isn't the crystal's.", "An elastically stable crystal can still have unstable vibrations.", "The values leave out spin–orbit coupling.", "The remaining notes are on the crystal's structure and ground state.", "In a wide-gap oxide of Ti, V, Nb, Ta, Mo or W, the gap in r²SCAN is typically 0 to 15% below the measured edge of absorption, by our tests.", "With spin–orbit coupling a gap in r²SCAN is usually too narrow, so it needn't be nearer the real one than the gap without."], "structure": {"cell": {"a": 5.628, "b": 4.973, "c": 13.663, "beta": 107.93}, "sites": [["Pb", "4e", 0.1742, 0.1951, 0.1507], ["W", "4e", 0.3835, 0.2486, 0.4229], ["O", "4e", 0.0889, 0.1135, 0.353], ["O", "4e", 0.2722, 0.5416, 0.4829], ["O", "4e", 0.396, 0.0566, 0.5621], ["O", "4e", 0.4556, 0.1083, 0.814]], "relaxed_in": "r²SCAN", "starting_structure": "a measured one from the Crystallography Open Database"}, "values": {"bulk_modulus_GPa": 58.5, "shear_modulus_GPa": 29.0, "young_modulus_GPa": 74.7, "poisson_ratio": 0.29, "elastically_stable": true, "elastic_constants_GPa": {"C11": 74.3, "C12": 40.7, "C13": 42.2, "C22": 120, "C23": 36.9, "C33": 113, "C44": 27.6, "C55": 17.8, "C66": 49.5, "C15": 6.1, "C25": 8.9, "C35": 3.0, "C46": 4.3}, "density_g_per_cm3": 8.31, "hydrostatic_bulk_modulus_GPa": 56.3, "bulk_modulus_bounds_GPa": [56.3, 60.7], "shear_modulus_bounds_GPa": [26.6, 31.4], "universal_anisotropy_index": 0.98, "bulk_over_shear_modulus": 2.02, "young_moduli_along_x_y_z_GPa": [51.2, 93.3, 86.5], "linear_compressibilities_along_x_y_z_per_TPa": [9.18, 4.4, 4.16], "longitudinal_sound_speed_km_per_s": 3.42, "transverse_sound_speed_km_per_s": 1.87, "mean_sound_speed_km_per_s": 2.08, "debye_temperature_K": 251, "minimum_lattice_thermal_conductivity_W_per_m_K": 0.65}, "measured": ["Measured on PbWO4 (scheelite type, I41/a): bulk modulus 64 GPa (298 K, K' fixed at 4).", "Measured on PbWO4 (I41/a): bulk modulus 66 GPa (powder, equation of state fitted to measured pressure-volume data).", "Measured on PbWO4 (I41/a): bulk modulus 67 GPa.", "Measured: density 8.46 g/cm³ (raspite, natural mineral, specific gravity).", "Measured: density 8.46 g/cm³ (monoclinic).", "Measured: density 8.517 g/cm³ (raspite, calculated from X-ray cell)."], "ground_state": {"method": "r²SCAN", "program": "dft", "energy_above_hull_meV_per_atom": 0, "magnetic_order": "none"}, "run_times": {"this_property": ["r²SCAN relaxation in a fixed cell for the elastic constants, 7 runs (24 atoms, 50 k-points): from 43 s (4 steps) to 2.5 min (7 steps) on 4 vCPUs, summing to 11 min.", "r²SCAN relaxation in a fixed cell for the elastic constants, 2 runs (24 atoms, 50 k-points): 30 s (7 steps) and 34 s (8 steps) on 16 vCPUs.", "Together these used 62 vCPU-minutes."]}}